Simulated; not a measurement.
{"formula": "Ca2CdAs2", "space_group": "Cmc2_1", "property": "piezoelectric response", "method": {"name": "r²SCAN+rVV10, from the Berry phases and stresses of strained cells, the Born charges and the vibrations at Γ, at 0 K, with the response to a field in r²SCAN", "program": "dft", "known_error": "In our tests of r²SCAN on three crystals like wurtzite, d₃₃ was 2 to 20% from the measured one, and a soft crystal's coefficients, or those whose electrons' and atoms' parts largely cancel, can be much further off."}, "notes": ["The coefficients are the independent ones of one domain, in Voigt's notation, with x along a and y in the plane of a and b. e is for a held strain, and d for a free crystal. Both change sign in the inverted crystal.", "The remaining notes are on the crystal's structure and ground state.", "The gap in r²SCAN+rVV10 is typically 20 to 30% too narrow, by our tests."], "values": {"largest_longitudinal_e_C_per_m2": 0.87, "largest_longitudinal_d_pC_per_N": 26.7, "largest_shear_d_pC_per_N": 34.0, "size_of_hydrostatic_d_pC_per_N": 10.4, "largest_longitudinal_g_mV_m_per_N": 140, "largest_thickness_coupling_k2_percent": 8.3, "largest_shear_thickness_coupling_k2_percent": 12.5, "largest_clamped_film_e31f_C_per_m2": 1.1, "largest_harvesting_figure_GPa": 7.0, "e_C_per_m2": {"e15": 0.05, "e24": -0.2, "e31": 0.14, "e32": -0.55, "e33": 0.87}, "d_pC_per_N": {"d15": 1.4, "d24": -7.1, "d31": -0.7, "d32": -15.7, "d33": 26.7}, "elastic_constants_GPa": {"C11": 121, "C12": 36.3, "C13": 29.6, "C22": 90.4, "C23": 33.3, "C33": 52.8, "C44": 28.0, "C55": 38.4, "C66": 39.8}}, "structure": {"cell": {"a": 4.298, "b": 16.37, "c": 7.125}, "sites": [["Ca", "4a", 0, 0.0327, 0], ["Ca", "4a", 0, 0.2001, 0.3433], ["Cd", "4a", 0, 0.4015, 0.1643], ["As", "4a", 0, 0.1807, 0.7708], ["As", "4a", 0, 0.4356, 0.7879]], "relaxed_in": "r²SCAN+rVV10", "starting_structure": "a measured one from the Crystallography Open Database"}, "ground_state": {"method": "r²SCAN+rVV10", "program": "dft", "energy_above_hull_meV_per_atom": 0, "magnetic_order": "none"}, "notes_on_the_results": {"notes": ["The longitudinal e is largest in size along c, at +0.87 C/m². Of that, +0.16 comes from the electrons with the atoms held, and +0.71 from the atoms' shifts, to which the vibration at 103 cm⁻¹ (71% Ca and 20% Cd, by kinetic energy) gives +0.44.", "A plate's most nearly longitudinal thickness vibration has a coupling k² of up to 8.3%, with the plate's normal along c. Along it, the static permittivity with the cell held is 17.9, and the stiffness against stretching is 53 GPa. A shear thickness vibration's k² is up to 12.5%, with the normal along (x, y, z) = (0.00, 0.52, 0.86). Its motion is along (x, y, z) = (0.00, 0.73, −0.69), with an e of 0.64 C/m² in size and a stiffness at zero field of 18.3 GPa. The static permittivity along that normal is 17.7.", "In a film that its substrate holds in the plane, the transverse coefficient e₃₁,f, which is the charge on its faces for a stretch in the plane, is up to 1.10 C/m² in size, with the film's normal along c. With that normal, e₃₁,f is −1.10 C/m² for a stretch along (x, y, z) = (0.00, 1.00, 0.00), against −0.35 for one across that. Of the −1.10, −0.09 comes from the electrons with the atoms held, and −1.01 from the atoms' shifts. The harvesting figure e₃₁,f²/ε is up to 7.0 GPa, with the normal along c, where the film's relative permittivity is 19.5.", "In size, the largest longitudinal d is 26.7 pC/N, along c. The largest voltage coefficient g of a plate with electrodes on its faces, which is d over the free crystal's permittivity, both along its normal, is 140 mV m/N, along c. The largest shear coefficient of any cut is 34.0 pC/N in size, with the field along (x, y, z) = (0.00, 0.56, 0.83), and the shear in a plane that contains the field. The hydrostatic coefficient, which is the polarisation that an equal pressure on all sides gives, is 10.4 pC/N in size. For a field along the polar axis, in whichever sense gives the larger result, the least of the three principal strain coefficients is −15.7 pC/N."]}, "run_times": {"this_property": ["r²SCAN+rVV10 finite-difference Γ-point phonons with their ground state (10 atoms, 120 k-points): 90 s on 16 vCPUs (AMD EPYC).", "r²SCAN DFPT permittivity and Born charges with their ground state (10 atoms, 120 k-points, further k-points of its own for the field's response): 37 s on 16 vCPUs (AMD EPYC).", "r²SCAN+rVV10 single point with Berry-phase polarisation, 7 runs (10 atoms, 320 k-points): 14 to 23 s each on 16 vCPUs (AMD EPYC), summing to 2.3 min.", "Together these used 71 vCPU-minutes."]}}